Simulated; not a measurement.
{"formula": "Mg3VCl8", "space_group": "R-3m", "property": "effective masses", "method": {"name": "r²SCAN+U+rVV10 without spin–orbit coupling or phonons, as the bare bands' conductivity masses, averaged over each edge's carriers at 300 K", "program": "The DFT code and BoltzTraP2 26.3.1"}, "notes": ["A carrier's mass is the harmonic mean over directions.", "The distance to the next band is the least at one k-point, among the states within 0.1 eV of the edge.", "The masses are averaged over magnetic domains.", "The moments are held in their order, which a real crystal may have lost at 300 K. Another order, even of nearly the same energy, can halve or double a heavy mass.", "These masses can depend strongly on the U, and with the same U two codes differed by a quarter in one of our tests. Real carriers in such a crystal may hop as small polarons, which are left out.", "The remaining notes are on the crystal's structure and ground state.", "In our tests on five chlorides and bromides, the gap in r²SCAN with a U was up to 1.5 eV too narrow.", "r²SCAN+U+rVV10 can choose the wrong magnetic order, or give one to a crystal that really has none."], "caution": "Some of these results are doubtful; see the notes after them.", "structure": {"cell": {"a": 7.239, "c": 17.478}, "sites": [["Mg", "9d", 0.5, 0, 0.5], ["V", "3b", 0, 0, 0.5], ["Cl", "6c", 0, 0, 0.245], ["Cl", "18h", 0.1666, 0.8334, 0.5783]], "relaxed_in": "r²SCAN+U+rVV10 (U = 1 eV on V)", "starting_structure": "a calculated one from the Alexandria database"}, "values": {"electron_mass_mₑ": 2.5, "electron_masses_by_direction_mₑ": {"in the ab plane": 2.3, "along c": 3.3}, "electron_density_of_states_mass_mₑ": 2.7, "effective_density_of_conduction_states_at_300_K_per_cm3": 1.1e+20, "distance_to_the_next_conduction_band_of_its_spin_eV": 0.11, "hole_mass_mₑ": 18, "hole_masses_by_direction_mₑ": {"in the ab plane": 16, "along c": 24}, "hole_density_of_states_mass_mₑ": 9.5, "effective_density_of_valence_states_at_300_K_per_cm3": 7.4e+20, "distance_to_the_next_valence_band_of_its_spin_eV": 0.03}, "ground_state": {"method": "r²SCAN+U+rVV10", "program": "dft", "energy_above_hull_meV_per_atom": 0, "magnetic_order": "antiferromagnetic"}, "notes_on_the_results": {"notes": ["The magnetic cell is twice as large as the crystal's primitive cell. That folds the bands, so the next band can be the same one, brought from another wavevector.", "The remaining notes are on the crystal's structure and ground state.", "The crystal's relaxation began in space group C2/m with 12 atoms in the primitive cell, and ended within 0.03 Å of the higher symmetry of space group R-3m.", "The spins lie 7.2 Å or more apart and hardly couple, so they would be paramagnetic at all but the lowest temperatures."], "on_the_method": {"known_error": "We have no test on magnets or on bands as narrow as its holes', whose masses depend strongly on the functional and the U, and whose real carriers often hop as small polarons."}}, "run_times": {"this_property": ["r²SCAN+U+rVV10 single point with band energies, 6 runs (24 atoms, 72 k-points, spin-polarised): from 11 s (bands at 1 k-point) to 2.1 min (bands at 320 k-points) on 16 vCPUs, summing to 5.3 min.", "BoltzTraP2, band interpolation and Boltzmann transport (24 atoms, 10 bands, 385 irreducible k-points): 5 s on 4 vCPUs (AMD EPYC).", "Together these used 85 vCPU-minutes."]}}